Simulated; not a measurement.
{"formula": "InGaO3", "space_group": "P6_3/mmc", "property": "point defect", "of": {"defect": "N on O's site", "site": ["O", "2b", 0, 0, 0.25]}, "method": {"name": "r²SCAN supercell at one k-point, searched from several starting structures in PBEsol, relaxed in VASP, given its energies by single points in our DFT code, corrected for its size, and set against HSE06's band edges, with VASP's changes of energy in a larger supercell of 190 atoms", "program": "VASP 6.6.1 for the supercells' structures, with our DFT code for their energies, our DFT code for the band edges and the permittivity, and pydefect 0.10.1 for the correction", "known_error": "Twenty-four acceptors' levels were 0.26 eV from measured ones on average, and mostly too deep; formation energies were 0.5 eV off for Schottky and Frenkel pairs, nearly all in halides, and a like calculation of neutral oxygen vacancies was 0.8 eV off; those tests had no larger supercell, with which 21 acceptors' error fell from 0.22 to 0.16 eV. All those tests but the oxygen vacancies' had VASP's energies for the supercells, and not our DFT code's. The cells weren't relaxed again in our DFT code, which would usually change the energies only slightly. A capture's relaxation and emission peak are more sensitive to that."}, "notes": ["The remaining notes are on the crystal's structure and ground state.", "The gap of an oxide of Zn, Cd, In or tetravalent Sn in r²SCAN is often half the real one."], "caution": "Some of these results are doubtful; see the notes after them.", "values": {"host_band_gap_eV": 3.28, "stable_charges": null, "transition_levels": [{"charges": "+3/+2", "above_valence_band_eV": 0.8, "below_conduction_band_eV": 2.48}, {"charges": "+2/+1", "above_valence_band_eV": null, "below_conduction_band_eV": null}, {"charges": "+1/0", "above_valence_band_eV": null, "below_conduction_band_eV": null}, {"charges": "0/-1", "above_valence_band_eV": 2.77, "below_conduction_band_eV": 0.5}], "formation_energy_with_fermi_level_at_valence_band_top_eV": {"+3": -0.69, "+2": 0.11, "+1": null, "0": 2.16, "-1": 4.93}, "formation_energy_with_fermi_level_in_mid_gap_eV": null, "growth_for_these_energies": {"favours_the_defect": "most", "chemical_potentials_from_elements_at_0_K_eV": {"N": -1.03, "O": -3.09}, "in_equilibrium_with": ["elemental In", "N₂ gas at 1000 K and 1 bar", "solid Ga₂O₃ from the Materials Project"]}, "unpaired_electrons": {"+3": 2, "+2": 1, "+1": 0, "0": 1, "-1": 0}, "capture_of_a_carrier": {"charge_before": -1, "captures": "hole", "zero_phonon_line_eV": 2.77, "relaxation_energy_eV": 1.26, "mean_phonon_energy_meV": 43, "huang_rhys_factor": 29.6, "classical_barrier_to_nonradiative_capture_eV": 0.46, "emission_peak_if_radiative_eV": 1.52, "emission_width_at_300_K_eV": 0.66}}, "structure": {"cell": {"a": 3.321, "c": 12.045}, "sites": [["In", "2a", 0, 0, 0], ["Ga", "2c", "1/3", "2/3", 0.25], ["O", "2b", 0, 0, 0.25], ["O", "4f", "1/3", "2/3", 0.0875]], "relaxed_in": "r²SCAN", "starting_structure": "a measured one from the Crystallography Open Database"}, "ground_state": {"method": "r²SCAN", "program": "our DFT code", "energy_above_hull_meV_per_atom": 0, "magnetic_order": "none"}, "notes_on_the_results": {"notes": ["Charges from +3 to −1 were calculated, in a supercell of 90 atoms whose images lie 10.0 Å apart. There, at one mean-value k-point, away from Γ, VASP relaxed 47 defect structures with PBEsol, and then, with r²SCAN, the best at each charge that the defect held. A relaxation stops, often at its first step in the second functional, once it is predicted to gain under 4 meV more in the first or 8 meV in the second, and that gain is counted. One that runs out of steps may have up to 50 meV left. The size correction (after Kumagai and Oba) uses a static permittivity of 9.6 to 16.1 by axis. Each of two sites of O had its own search through the charges. The numbers here are for the site O1, on which the defect costs least in r²SCAN, to within 0.05 eV, at a charge of 0.", "Aligned by the mean electrostatic potential, HSE06's valence-band top lies 0.80 eV below r²SCAN's, and its conduction-band bottom 0.25 eV above r²SCAN's, whose gap is 2.22 eV with the supercell's settings. Unless it is said below, a deep level stays put while those edges move, so its depth changes by that edge's shift.", "The formation energies and levels are from single points in our DFT code with r²SCAN, at the same k-point, on the structures that VASP relaxed: the perfect cell's and the defect's at charges of +3, +2, +1, 0 and −1. The elements' energies are our DFT code's too, as the chemical potentials are. The structures, the spins, the orbitals that decide which states count, the changes in the larger supercell and the relaxation that follows a capture are VASP's. So are r²SCAN's own gap and band edges above, and the energy by which the perfect crystal traps a carrier, which therefore compares only roughly with the energies here. Any other structure's energy is VASP's, plus the two codes' difference at the nearest of those charges.", "With r²SCAN, VASP also relaxed the states that are stable or nearly so in a larger supercell, of 190 atoms whose images lie 13.8 Å apart, and corrected them likewise. That changed their energies by −0.17 eV at +3, −0.09 eV at +2, −0.04 eV at +1, −0.01 eV at 0 and +0.03 eV at −1. The results include those changes, while the structures, the relaxation that follows a capture and any other state's energy are the first cell's. Counting from the valence-band top, the first cell alone gave (+3/+2) at 0.72 eV; (+2/0) at 0.98 eV; (0/−1) at 2.73 eV. Not all of that is settled.", "At a charge of −1, it has 3 Ga at 1.90 Å and 1 In at 2.40 Å, where O had 3 Ga at 1.92 Å, and lies 0.3 Å off the site. At a charge of 0, with one unpaired electron and 74% of the atoms' spin on one N, it has 3 Ga at 1.93 Å, where O had 3 Ga at 1.92 Å. At a charge of +2, with one unpaired electron and 79% of the atoms' spin on one N and one O, it has 1 O at 1.36 Å and 1 Ga at 1.90 Å, where O had 3 Ga at 1.92 Å (of which 2 Ga are now 2.23 Å away), and lies 0.6 Å off the site, and one O atom has moved 0.9 Å towards the defect's site. At a charge of +3, with two unpaired electrons and 79% of the atoms' spin on one N and one O, it has 1 O at 1.26 Å and 1 Ga at 2.04 Å, where O had 3 Ga at 1.92 Å (of which 2 Ga are now 2.37 Å away), and lies 0.6 Å off the site, and one O atom has moved 0.9 Å towards the defect's site.", "At a charge of −1 the defect can capture a hole from the valence-band top, which frees 2.77 eV. The atoms then move, by 5.0 amu^½ Å in mass-weighted distance, and give 1.26 eV to phonons, so the emission peaks at 1.52 eV. Of that relaxation, 0.26 eV is the correction for the cell's size, mostly for the ions' polarisation beyond it. The motion and its forces are only those within the cell. By the forces that set off that motion, the phonons' mean energy is 43 meV, and so the Huang–Rhys factor is 30. That makes the band 0.54 eV wide at half its height in the cold, and 0.66 eV at 300 K. The two states' parabolas cross 0.46 eV up, which is the classical barrier to capture without light. Any error in HSE06's gap passes into these energies. Stiff modes rule the phonons' mean energy, so the Huang–Rhys factor is a lower bound. The hole is taken from its band's edge, though by this method it first traps itself in this crystal, by 0.58 eV, which would lower the zero-phonon line by as much. In our tests in GaN, this method's emission peaks were 0.15 to 0.9 eV too low.", "The levels on the other site are only for information, and are from r²SCAN's energies in the first supercell, counted from HSE06's valence-band top. On O2 it costs 1.01 eV more in mid-gap, and has (+3/+2) at 0.85 eV; (+2/+1) at 0.93 eV; (+1/0) at 1.31 eV; (0/−1) at 1.93 eV.", "The closed shell at a charge of +1 came out unstable beside a stable open one, from whose structure it wasn't started. So a lower form or spin of it may have been missed, and its energy and levels aren't settled. That charge may be the lowest in mid-gap, so the energy there isn't settled.", "These numbers aren't settled, and are only for information. The charges that came out stable are +3, +2, 0 and −1. With the Fermi level at the valence-band top, the formation energy came out at 1.35 eV at a charge of +1. Counted from the valence-band top, the runs put the level (+2/0) at 1.02 eV. In mid-gap the formation energy came out at 2.16 eV.", "N₂ and O₂ are taken as no richer than at 1000 K and 1 bar, and all else is at 0 K. With the Fermi level less than 0.23 eV above the valence-band top its energy is below zero, so it would form until it had pushed the Fermi level back.", "By this method, the last hole at a charge of +3 is bound hardly more deeply, if at all, than one that traps itself in the perfect crystal, which gains 0.58 eV with its self-interaction avoided. So it may belong or pass to the host, and that charge may not be stable. Its structure at a charge of +1 isn't described here, and may differ by bonds that are broken or made. Each charge's spin was chosen at a k-point that splits degenerate levels, and in PBEsol unless another came close there, so a higher one may be the true one. Only the nearest neighbours are listed, so longer bonds may be left out. An element's sites are numbered in the order in which the structure lists them. HSE06 often makes so wide a gap too narrow, by a few tenths of an eV or, in the widest, by over 2 eV, so levels may lie further from one edge or both than is given, and one just inside the true gap may be missed. The edges' error also passes into the formation energies of charged states, and of those with a shallow or localised carrier."]}, "run_times": {"this_property": ["Our DFT code, r²SCAN single point, 7 runs: from 6 s (10 atoms, 98 k-points) to 65 s (90 atoms, 1 k-point, spin-polarised) on 4 vCPUs (Intel Xeon), summing to 4.2 min.", "Our DFT code, HSE06 single point with band energies (10 atoms, 98 k-points, bands at 5 k-points): 22 s on 16 vCPUs (AMD EPYC).", "Our DFT code, r²SCAN single point with band energies (10 atoms, 243 k-points, bands at 4 k-points): 4 s on 4 vCPUs (AMD EPYC 9R05).", "Our DFT code, r²SCAN DFPT Γ-point phonons, permittivity and Born charges with their ground state (10 atoms, 192 k-points, further k-points of its own for the field's response): 4 s on one H100 GPU.", "pydefect, finite-size charge corrections, 53 runs: 2 to 3 s each on 4 vCPUs (AMD EPYC), summing to 2.1 min.", "Its runs, timed or not, include those on the perfect crystal, and any on an element, but not those behind its hull of competing phases."]}}